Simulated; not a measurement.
{"formula": "TlZn2PuCl8", "space_group": "R-3", "property": "orbital make-up of the electronic states", "method": {"name": "r²SCAN+U (U = 1 eV on Pu), with Löwdin's projections of the states", "program": "dft", "known_error": "We haven't tested it with a U on an f shell, and without a U another choice of orbitals often changes a share by 10 to 60% of itself, and typically moves a centre by 0.1 eV, or by 0.3 for an early metal's d and 0.7 for a metal's p."}, "notes": ["The DFT code projects the states on free atoms' orbitals, made orthogonal by Löwdin's method, and our own script averages over energy, so counts and shares are approximate.", "A shell's centre is the mean energy of the middle 80% of its filled states, over all its element's atoms, and its marks are the means around their 10% and 90% points. Its count includes its share of the bonds, so a formally empty shell has one too.", "In our tests against measurement (in arXiv:1505.05245 and arXiv:2007.11150), r²SCAN put the d states of Zn and Cd 1.6 to 3.2 eV too high.", "Energies are from the valence-band top, and states are counted down to −12 eV, or −17 for Tl 6s, Tl 6p, Zn 3d, Pu 6d and Cl 3p. A shell may have gaps between its marks, so its centre is a mean and needn't be a level. Weight in a distant band can pull a mark far out, and the centre too.", "The U lowers the filled states of the shell that it acts on and raises the empty ones, so these figures depend on its size.", "In reality the 5f states of Pu are much changed by spin–orbit coupling and by correlation, which are left out, so their figures are only a rough guide.", "The shares of the highest filled and the lowest empty state are means over any states that are degenerate with them. Those within 0.3 eV can differ, since a flatter band nearby can outweigh that state.", "The rest of the states lies in shells that aren't named, such as most elements' outer s, or in no orbital, as between the atoms. Most metals' empty p shells aren't projected on, so their neighbours' counts and shares take in part of that weight.", "The d shell of Pu is wide enough to take in part of the neighbours' states, so its weight in the filled states can be too high.", "These states are calculated without spin–orbit coupling, which would split Tl 6p.", "The remaining notes are on the crystal's structure and ground state.", "With spin–orbit coupling a gap in r²SCAN+U is usually too narrow, so it needn't be nearer the real one than the gap without.", "r²SCAN+U can choose the wrong magnetic order, or give one to a crystal that really has none."], "caution": "The crystal's structure or ground state is in some doubt; see the notes after the results.", "structure": {"cell": {"a": 6.384, "c": 28.17}, "sites": [["Tl", "3a", 0, 0, 0], ["Zn", "6c", 0, 0, 0.2554], ["Pu", "3b", 0, 0, 0.5], ["Cl", "6c", 0, 0, 0.3329], ["Cl", "18f", 0.0074, 0.3251, 0.8915]], "relaxed_in": "r²SCAN+U (U = 1 eV on Pu)", "starting_structure": "a calculated one from the Alexandria database"}, "values": {"filled_shells": {"Tl 6s": {"electrons_per_atom": 2.0, "centre_eV": -3.82, "lower_mark_eV": -4.4, "upper_mark_eV": -1.8}, "Tl 6p": {"electrons_per_atom": 0.6, "centre_eV": null, "lower_mark_eV": null, "upper_mark_eV": -1.2}, "Zn 3d": {"electrons_per_atom": 10.0, "centre_eV": -5.94, "lower_mark_eV": -6.1, "upper_mark_eV": -4.6}, "Pu 6d": {"electrons_per_atom": 1.7, "centre_eV": null, "lower_mark_eV": null, "upper_mark_eV": -2.2}, "Pu 5f": {"electrons_per_atom": 5.2, "centre_eV": -0.63, "lower_mark_eV": -2.2, "upper_mark_eV": 0.0}, "Cl 3p": {"electrons_per_atom": 5.5, "centre_eV": -2.45, "lower_mark_eV": -4.5, "upper_mark_eV": -1.1}}, "shares_within_0.3_eV_of_the_valence_band_top_percent": {"Pu 5f": 93, "Cl 3p": 6, "the rest": 1}, "shares_within_0.3_eV_of_the_conduction_band_bottom_percent": {"Pu 5f": 92, "Cl 3p": 6, "the rest": 2}, "shares_of_the_highest_filled_state_percent": {"Pu 5f": 95, "Cl 3p": 4, "the rest": 1}, "shares_of_the_lowest_empty_state_percent": {"Pu 5f": 93, "Cl 3p": 5, "the rest": 2}, "other_spins_edge_below_the_valence_band_top_eV": 0.68, "other_spins_edge_above_the_conduction_band_bottom_eV": 1.67, "top_and_bottom_have_opposite_spins": false}, "ground_state": {"method": "r²SCAN+U", "program": "dft", "energy_above_hull_meV_per_atom": 50, "magnetic_order": "ferromagnetic", "kind_of_order_is_decided_in_this_method": false}, "notes_on_the_results": {"notes": ["Part of Tl 6p lies far down, among the s bands, which pull its lower mark down to −14.7 eV, and can pull its centre too, which comes out at −4.54 eV, so neither is given as a value.", "Part of Pu 6d lies far down, among the s bands, which pull its lower mark down to −15.1 eV, and can pull its centre too, which comes out at −6.09 eV, so neither is given as a value.", "The remaining notes are on the crystal's structure and ground state.", "The ground state's moments on plutonium are the spins alone, without the orbital moments that spin–orbit coupling brings. The real moments on plutonium, and their order, may be quite different, or they may vanish.", "The magnetic order is undecided, since the lowest states are too close to rank with confidence.", "An order of the f orbitals strains the crystal by up to 0.4% and shifts atoms by up to 0.01 Å, which is averaged out in the structure that is given.", "The electrons with a U may settle in several states, and this is the lowest that a search found in this cell."]}, "run_times": {"this_property": ["r²SCAN+U single point with density of states (12 atoms, 75 k-points, 600-point k-mesh for the density of states, spin-polarised): 2.4 min on 16 vCPUs (Intel Xeon)."]}}